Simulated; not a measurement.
{"formula": "SrCa2Se3", "space_group": "Immm", "property": "large polarons", "method": {"name": "r²SCAN+rVV10, by Fröhlich's model and Feynman's solution of it, from the band masses, the Born charges and the vibrations at Γ, with the response to a field in r²SCAN", "program": "dft", "known_error": "In our tests on six simple semiconductors and halides, the electrons' coupling lay within 20% of the value that follows from measurements in five (listed by Devreese, arXiv:cond-mat/0004497) and was half of it in CuCl (whose measured phonon we took from memory), and holes, edges of d or f bands and compounds of Pb, Bi or Po weren't tested."}, "notes": ["Spin–orbit coupling is left out. Where an edge is made of the levels of Se, other than s levels, it can change that carrier's mass severalfold, and the other values change with the mass.", "Masses are in electron masses, at the polar phonons' energy from each band edge, and α is the Fröhlich coupling. The model leaves out short-range forces, which can trap a carrier whatever its α.", "Here k is in the reciprocal vectors of the cell that is given.", "The remaining notes are on the crystal's structure and ground state.", "The gap in r²SCAN+rVV10 is typically 20 to 30% too narrow, by our tests."], "caution": "Some of these results are doubtful; see the notes after them.", "values": {"electron_frohlich_coupling": null, "electron_polaron_binding_meV": null, "electron_polaron_mass_m_e": null, "hole_frohlich_coupling": 1.85, "hole_polaron_binding_meV": 57, "hole_polaron_mass_m_e": 0.98, "mean_longitudinal_polar_phonon_meV": 30}, "structure": {"cell": {"a": 4.253, "b": 6.04, "c": 12.774}, "sites": [["Sr", "2a", 0, 0, 0], ["Ca", "4i", 0, 0, 0.3337], ["Se", "2d", 0.5, 0, 0.5], ["Se", "4j", 0.5, 0, 0.174]], "relaxed_in": "r²SCAN+rVV10", "starting_structure": "a calculated one from the Alexandria database"}, "ground_state": {"method": "r²SCAN+rVV10", "program": "dft", "energy_above_hull_meV_per_atom": 15, "magnetic_order": "none"}, "notes_on_the_results": {"notes": ["ε∞ is 4.98 and ε₀ is 10.9, and 1/ε∞ − 1/ε₀, as a mean over directions, is 0.109. The longitudinal polar modes that screen most lie at about 31 meV.", "Electrons, at the zone-boundary point k = (0, 0, 1): the conductivity mass is 0.39, and α uses ⟨√m⟩² = 0.43. Summed over the polar modes, α is 1.54, and with a mean phonon of 30 meV the length √(ħ/2mω) is 17.2 Å. The polaron is bound by 47.0 meV, and its mass is 0.54. With the band's anisotropy, the coupling is taken to add to the polaron's mass as α = 1.74 would in a round band. By direction and band, the masses run from about 0.29 to 1.3 or more, so one mass stands for them only roughly. None of these numbers for the electrons counts as a value, since in r²SCAN+rVV10 another valley at the zone-boundary point k = (0.5, 0, 0.5), or a flat stretch of the band, lies within 0.05 eV of their edge, and the model leaves that out.", "Holes, at Γ: the conductivity mass is 0.69, and α uses ⟨√m⟩² = 0.63, over 3 bands. Summed over the polar modes, α is 1.85, and with a mean phonon of 30 meV the length √(ħ/2mω) is 14.3 Å. The polaron is bound by 56.8 meV, and its mass is 0.98. The bands' mixing, which is left out, would make the polaron heavier. By direction and band, the masses run from about 0.21 to 1.1 or more, so one mass stands for them only roughly.", "The remaining notes are on the crystal's structure and ground state.", "Another structure of this formula, one from OQMD in space group P-3m1, lies 5 meV per atom below the crystal."]}, "run_times": {"this_property": ["r²SCAN+rVV10 finite-difference Γ-point phonons with their ground state (6 atoms, 72 k-points): 16 s on 16 vCPUs (AMD EPYC).", "r²SCAN DFPT permittivity and Born charges with their ground state (6 atoms, 72 k-points, further k-points of its own for the field's response): 13 s on 4 vCPUs (AMD EPYC).", "r²SCAN+rVV10 single point with band energies, 4 runs (6 atoms, 72 k-points): from 4 s (bands at 16 k-points) to 14 s (bands at 56 k-points) on 4 vCPUs, summing to 41 s.", "Together these used 7.9 vCPU-minutes."]}}